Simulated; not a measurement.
{"formula": "Sc5AgAl4", "space_group": "P4/mmm", "property": "optical response and colour of a metal", "method": {"name": "r²SCAN", "program": "dft", "known_error": "In our tests on 21 metals, its reflectance near 633 nm missed the measured one by 4 percentage points in the median, but by 19 to 28 in copper, TiN and AuAl₂, and in an earlier test by 38 in VN."}, "notes": ["The spectrum is that of independent particles, without local fields or spin–orbit coupling. The free electrons' damping isn't calculated, but taken as 0.1 eV. The transitions between bands are smeared by 0.1 eV, and their lifetimes, which would smooth peaks and dips, are left out.", "A reflectance is a flat surface's at normal incidence, and the colour is that of its mirror reflection in daylight. They and ε are means over polarisations. The film is free-standing and has that mean ε, and the sunlight is AM1.5G. The sphere is far smaller than the wavelength, and a value for a range is a mean over photon energy.", "The lowest plasmon is taken as the first energy at which ε₁ rises through zero with an ε₂ under 2, or under 5 if that zero is sharp. The strongest peak of energy loss can lie far higher. Over 8 eV ε₁ often grazes zero, so the plasmon can be many eV wide, and another zero could have counted. Its energy hasn't been tested against measurement."], "values": {"unscreened_plasma_energy_of_free_electrons_eV": 2.96, "least_unscreened_plasma_energy_over_polarisations_eV": 1.85, "polarisation_of_plasmon_and_onset": "across c", "lowest_plasmon_eV": 13.84, "interband_onset_eV": null, "reflectance_percent": {"450 nm": 54, "550 nm": 58, "633 nm": 59, "650 nm": 58}, "permittivity_at_633_nm": {"ε1": -1.6, "ε2": 26}, "interband_ε2": {"0.5 eV": 39, "0.75 eV": 30, "1 eV": 27, "1.25 eV": 26, "1.5 eV": 31, "2 eV": 25, "3 eV": 12, "5 eV": 6.0}, "plasmonic_quality_−ε1/ε2_at_633_nm": 0.06, "colour_CIELAB": {"L*": 81, "a*": 0, "b*": 3, "C*": 3}, "sunlight_absorbed_by_an_opaque_piece_percent": 43, "daylight_through_a_10_nm_film_percent": 21, "width_of_hyperbolic_range_eV": 0.0, "absorption_of_a_small_sphere_in_water_um2_per_um3": {"400 to 700 nm": 16, "700 to 1350 nm": 4.3}, "mean_interband_ε2_from_800_to_2500_nm": 29}, "structure": {"cell": {"a": 3.373, "c": 17.031}, "sites": [["Sc", "1a", 0, 0, 0], ["Sc", "2g", 0, 0, 0.1973], ["Sc", "2g", 0, 0, 0.398], ["Ag", "1d", 0.5, 0.5, 0.5], ["Al", "2h", 0.5, 0.5, 0.0984], ["Al", "2h", 0.5, 0.5, 0.2973]], "relaxed_in": "r²SCAN", "starting_structure": "a calculated one from the Alexandria database"}, "ground_state": {"method": "r²SCAN", "program": "dft", "energy_above_hull_meV_per_atom": 9, "magnetic_order": "none"}, "notes_on_the_results": {"notes": ["The free electrons' plasma energy is 2.96 eV (3.4 across c and 1.9 along c). The plasmon is given for light polarised across c, where the crystal conducts best. That polarisation's ε₁ first rises through zero at 0.59 eV, but with an ε₂ of 30 that is too damped to count as a plasmon. The lowest zero that is sharp, or has little loss, is the plasmon at 13.84 eV.", "Up to 8 eV, the mean ε₂ of the transitions between bands has local peaks of 31 at 1.5 eV and 10 at 6.1 eV. For light polarised across c, the ε₂ of the transitions between bands is already over 1 at 0.3 eV, the lowest energy that is looked at, so no onset is given. A clear window, in which it stays under 1 just above the plasmon, is looked for only where the plasmon lies under 5 eV.", "Between 0.5 and 5 eV, a small sphere of it in water absorbs with its most prominent peak at 4.56 eV, where its cross-section for each volume is 71 μm² per μm³ and ε is −1.6 + 5.7i for the polarisation that absorbs most. The sphere's plasmon needs ε₁ near −3.5 and a small ε₂.", "From 1.68 eV to 1.92 eV, ε₁ is negative for one polarisation and positive for another, and that is the widest of several such stretches. But to count as hyperbolic it has to be larger in size than ε₂ in both, and no such range is 0.05 eV wide. Within that stretch it comes nearest at 1.85 eV, where ε is 2.1 + 28i across c and −1.7 + 25i along c."]}, "run_times": {"this_property": ["r²SCAN single point with independent-particle optics (10 atoms, 324 k-points, 162-point k-mesh for the optics, 128 bands, k·p interpolation between the k-points): 2.1 min on 4 vCPUs (AMD EPYC)."]}}